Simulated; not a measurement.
{"step": "Sc(acac)2* → Sc(acac)* + acac*", "abbreviations": {"acac": "acetylacetonate, C5H7O2"}, "face": "ScSi(010)", "about": "Part of a network of reactions for the thermal atomic layer deposition of ScSi on itself. The slab was cut from the crystal at rev-vdW-DF2's lattice (a = 3.975, b = 9.870, c = 3.658 Å), and is 7.6 Å thick, with its lowest 50% of atoms held and Sc and Si outermost. In rev-vdW-DF2 it had the lowest surface energy of 26 endings of 9 low-index faces that aren't polar, each in its smallest cell, at chemical potentials midway between those of the film's equilibria with its two neighbouring solids. In rev-vdW-DF2's tests of this slab with Cl, CO and an adatom, a finer k-mesh than the energies' moved an energy of adsorption by up to 0.01 eV (0.6%), a wider cell (where the site was the same) by 0.007 eV (0.3%), and more held layers by 0.02 eV (1.1%), where the percentages are of those energies' mean size. Its low work function can bring the program's warning of density in the vacuum, but 7.5 Å more vacuum moved the energies of HN(CH₃)₂, CH₃ and Br by at most 0.001 eV (0.1% of their binding).", "method": "Plane-wave PAW DFT in our DFT code. rev-vdW-DF2 made the structures and vibrations, from starts that learned potentials proposed, and r²SCAN+rVV10, optB88-vdW and RPBE are single points on those structures. optB88-vdW is close kin to rev-vdW-DF2, so their agreement shows little, and RPBE has no dispersion, so it binds large fragments too weakly. A star marks what is adsorbed. Each fragment is alone in its cell on a clean face, where a film that grows is crowded and rough. Energies are electronic, with no zero-point energy unless they say so. The slab is Sc44Si44, with its lowest 44 atoms held, in a cell of 1.60 nm² by 25 Å, with a dipole correction. Its k-mesh is 2×2 shifted for structures and 2×2 shifted for energies, which are extrapolated from a Gaussian smearing of 0.2 eV. Each energy had a search for lower electronic states. rev-vdW-DF2's also tested for a magnet, and the other methods have spin only where it found one. Wavenumbers are with the slab held still, so by the reduced mass the stretch of a bond to one of its atoms is too low, by up to about half where that atom is much the lighter. Reactants and products are each at their lowest found, and apart, from runs that aren't among those timed here. Atoms count as bonded within 1.22 times the sum of their covalent radii plus 0.1 Å, and hollows of different stacking aren't told apart.", "search": "The learned potential PET-MAD began 64 scans, and refined the lowest. DFT tried 1 of the lowest paths, and a lower one may exist. Moves between sites and conformers are taken to be faster than the step. One calculator jumped between all these structures, which is the likely cause of any warning on its trajectory's energy.", "known_errors": ["Against 15 barriers of small molecules on Ru, Rh, Ir and NiAl, derived from measurements (three are those of functionals that match molecular beams, one of them RPBE), the mean absolute error was 0.41 eV (46% of the mean size) in rev-vdW-DF2, 0.50 (55%) in r²SCAN+rVV10, 0.35 (39%) in optB88-vdW and 0.16 (18%) in RPBE. On average rev-vdW-DF2 put the 7 from the gas 0.56 eV (77%) too low, the 5 splittings on the surface 0.29 eV (31%) too low and the 3 recombinations 0.28 eV (22%) too high. In rev-vdW-DF2, 29 differences between them of over 0.2 eV (0.87 on average) were 58% off, and 86% had the right sign. So rev-vdW-DF2 missed our pass mark (0.2 eV and 25%, with differences under 50% off and 85% right in sign). RPBE met it. Trends between faces are barely tested. No measured case had a halogen, a precursor or a large ligand, or was on Mo or a silicide.", "In all 26 whole reactions that were checked against tabulated enthalpies (of metal halides, carbonyls and RuO₄), all four methods put the way from the gaseous precursor to the film too far uphill, by a mean 1.6 to 1.9 eV a molecule (47% to 57% of the mean size). Their spread doesn't show this error, and how it's shared among the steps is unknown.", "A random 162 steps were searched again on PET-MAD alone, about three times as hard and from another seed. In rev-vdW-DF2 its top was over 0.1 eV lower (about 14% of a typical barrier) in 24, and that much higher in 11. Only 10 of the lower ones were converged saddles that lead to the products, and those were at most 0.5 eV lower.", "As a test of the program alone, VASP made r²SCAN+rVV10 single points on the same structures for 1099 steps of smaller fragments without spin. Its barriers differed from our DFT code's by a mean 0.004 eV (0.6% of their mean size), and by at most 0.03."], "outcome": "On the lowest proposed path DFT couldn't converge this step's saddle, so the barrier is only an estimate, which may be too high or too low. The top is no stationary point: DFT relaxed it with its reacting coordinates held where PET-MAD's path was highest, and with springs on any other bond within the adsorbate that was about to part. Its distances from the slab were held too, as a first relaxation slid away from that point or was otherwise unsound. ", "reaction_energy_eV": {"rev-vdW-DF2": 1.85, "r²SCAN+rVV10": 1.86, "optB88-vdW": 1.95, "RPBE": 1.67, "range": "0.28 eV, 15% of their mean size (0.10 eV without RPBE)", "signs": "agree"}, "in_rev-vdW-DF2": {"apart": {"Sc(acac)2*": "Sc to 4 Sc and 1 Si; O to 1 Sc (×4); C to 1 Sc", "Sc(acac)*": "Sc to 4 Sc and 1 Si; O to 1 Sc (×2)", "acac*": "O to 1 Sc (×2); C to 1 Sc (×2)"}, "at_the_top": {"bonds_to_the_slab_Å": {"Sc1–Si(s)": [2.66], "Sc1–Sc(s)": [3.18, 3.18, 3.64, 3.65], "C2–Sc(s)": [2.77], "C6–Sc(s)": [2.37], "O7–Sc(s)": [2.04, 2.43], "C10–Sc(s)": [2.38], "O15–Sc(s)": [2.02, 2.44], "O21–Sc(s)": [2.04], "O29–Sc(s)": [2.04]}, "own_bonds_Å": {"C2–C6": 1.51, "C6–O7": 1.36, "C6–C8": 1.41, "C8–C10": 1.42, "C10–C11": 1.52, "C10–O15": 1.37, "Sc1–C20": 2.29, "C16–C20": 1.5, "Sc1–O21": 2.07, "C20–O21": 1.37, "Sc1–C22": 2.38, "C20–C22": 1.42, "Sc1–C24": 2.29, "C22–C24": 1.42, "C24–C25": 1.5, "Sc1–O29": 2.08, "C24–O29": 1.37}, "bader_charge_e": -2.11, "bader_charges_e": {"Sc1": 1.47, "C2": -0.01, "C6": 0.38, "O7": -1.24, "C8": -0.07, "C10": 0.36, "C11": 0.02, "O15": -1.24, "C16": 0.05, "C20": 0.37, "O21": -1.23, "C22": -0.12, "C24": 0.37, "C25": 0.04, "O29": -1.23}, "work_function_eV": {"clean": 2.94, "with_it": 2.85}, "d_band_centre_of_the_bonded_atoms_when_clean_eV": 1.38, "largest_move_of_a_slab_atom_Å": 0.37, "wavenumbers_cm-1": "59 62 75 83 93 114 120 126 129 131 166 166 176 177 181 199 215 224 234 245 253 279 315 316 360 364 378 407 413 429 447 479 489 525 528 599 615 827 836 846 872 877 895 971 977 981 999 1012 1015 1021 1027 1098 1136 1166 1241 1273 1283 1304 1322 1350 1362 1367 1369 1383 1402 1415 1417 1438 1442 1449 1464 1507 1515 2665 2873 2898 2899 2902 2903 2952 2954 3004 3015 3018 3018 3043 3069", "structure_Å": "Sc1 0.00 0.00 2.18; C2 -3.10 -5.23 2.99; H3 -2.89 -6.03 2.22; H4 -4.02 -5.51 3.51; H5 -2.24 -5.32 3.68; C6 -3.18 -3.84 2.40; O7 -2.03 -3.49 1.74; C8 -4.28 -3.00 2.69; H9 -5.03 -3.55 3.27; C10 -4.68 -1.67 2.46; C11 -5.77 -1.06 3.34; H12 -6.42 -1.84 3.77; H13 -6.40 -0.35 2.77; H14 -5.32 -0.48 4.17; O15 -3.95 -0.75 1.76; C16 -0.46 2.83 4.30; H17 -0.54 2.55 5.36; H18 -1.48 2.95 3.88; H19 0.02 3.83 4.24; C20 0.33 1.83 3.52; O21 0.35 2.04 2.16; C22 1.13 0.83 4.10; H23 1.01 0.73 5.18; C24 1.85 -0.24 3.51; C25 2.57 -1.30 4.28; H26 2.38 -2.29 3.84; H27 2.26 -1.32 5.34; H28 3.66 -1.13 4.25; O29 2.06 -0.27 2.16; Si(s) -0.31 -0.22 -0.45; Sc(s) 2.37 -0.68 0.18; Sc(s) -0.79 -2.96 0.22; Sc(s) 0.08 2.47 0.18; Sc(s) -3.06 0.19 0.21; Sc(s) -3.41 -4.83 0.26; Sc(s) -5.63 -1.72 0.27"}}, "notes": ["Whatever has over nine atoms other than H is in a wider cell than the rest. Each energy is taken against its own cell's clean slab."], "run_times": ["a search for a fragment's poses with the learned potential PET-MAD (117 atoms): 1,195 s on 16 vCPUs (AMD EPYC).", "a search for a step's saddles with the learned potential PET-MAD (117 atoms): 1,563 s on 16 vCPUs (AMD EPYC).", "rev-vdW-DF2 search for a saddle and its ends in our DFT code, with the learned potential PET-MAD choosing the steps (117 atoms): 2,019 s on 16 vCPUs (Intel Xeon).", "rev-vdW-DF2 relaxation of a slab in our DFT code (88 atoms): 95 s on 16 vCPUs (Intel Xeon).", "rev-vdW-DF2 single point on a slab in our DFT code, with a search for lower electronic states, 3 runs (88 to 117 atoms): 84 to 322 s each on 16 vCPUs (AMD EPYC, Intel Xeon).", "r²SCAN+rVV10 single point on a slab in our DFT code, with a search for lower electronic states, 2 runs (88 to 117 atoms): 126 to 143 s each on 16 vCPUs (AMD EPYC).", "optB88-vdW single point on a slab in our DFT code, with a search for lower electronic states, 2 runs (88 to 117 atoms): 48 to 57 s each on 16 vCPUs (AMD EPYC, Intel Xeon).", "RPBE single point on a slab in our DFT code, with a search for lower electronic states, 2 runs (88 to 117 atoms): 42 to 185 s each on 16 vCPUs (AMD EPYC, Intel Xeon).", "rev-vdW-DF2 relaxation of a held top in our DFT code, with the learned potential PET-MAD choosing the steps (117 atoms): 274 s on 16 vCPUs (Intel Xeon).", "rev-vdW-DF2 force constants of an adsorbate by finite differences in our DFT code, 5 runs (117 atoms): 789 to 1,875 s each on 16 vCPUs (AMD EPYC, Intel Xeon)."]}